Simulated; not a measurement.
{"material": "amorphous SiO₂/largely crystalline HfO₂ with an oxide layer of 50% Be and 50% P, at 3.6×10¹⁴ cations/cm²", "family": "thinner and thicker dipole layers between amorphous silica and largely crystalline hafnia", "design": {"dopant": "P", "codopant": "Be", "share": 50, "cations": 4}, "added_cations_1e14_per_cm2": {"Be": 1.81, "P": 1.81}, "method": "Learned potentials made this structure. NEP89 quenched the two films, and PET-MAD relaxed them, and then, with every mass set to 25 u, melted the middle of the stack at 5000 K, held it at 3200 K for 4.5 ps, cooled it to 1400 K in 9 ps and then to 100 K, and relaxed it. r²SCAN at 500 eV (PAW, Γ point, dipole correction) then relaxed it for up to 12 steps, towards 0.12 eV/Å. Atoms tagged 0 stayed where the potentials put them, and those tagged 2 moved as one body. The undoped stacks' and crystalline oxides' values were calculated beforehand in the DFT code, with the same PAW files. A threshold shift is the vacuum step of a blank, which is the same stack with a layer of HfO₂, less this stack's. In trials with P alone, at eight cations a cell, no chain of bonds joined the silica to the hafnia in 3 of 16 cells. The shift of such a cell is that of two separate faces with the oxide between them, and not of a bonded gate stack. The blank's layer has as many cations as this one. What HSE06 adds to the blank is taken from a blank with eight. No cell was tested for whether bonds still join the silica to the hafnia.", "check_against_measurements": "At this dose the method failed its check. With La, Al and Y, mean shifts from the blank were 0.165 V off, where predicting no shift gives 0.166, though the three came out in the measured order. From the stack with no layer, which wasn't the check's zero, they were 0.05 V off. The measured values were interpolated or scaled from other doses, and the other elements and quantities are unchecked at this one. No measured shift was compared for Be. No measured shift was compared for P.", "limits": "There is no silicon channel, gate metal or fixed charge, and the layer was put at the interface by hand. The potentials have no explicit long-range electrostatics. PET-MAD's energies favour large dipoles more than r²SCAN's do, so it probably exaggerates differences between layers. The slab's free faces can set its gap. The melt's height is fixed by an assumed volume for each oxide, which the added thickness mostly repeats.", "note": "This is one small glass. Its step scatters from glass to glass by 0.6 to 1.2 V, depending on the layer, so only the mean of many is a prediction. A state's shares are as the DFT code divides it among the atoms, and another division would give other shares.", "zero_of_the_shifts": "The blank only adds HfO₂ to HfO₂, which should shift nothing, yet its vacuum step lies 0.21 ± 0.05 V from that of the stack with no layer, for an unknown cause. So the zero of these shifts is unsure by about that much, and those from the blank were mostly more negative than the measured ones. This layer's mean shift is negative from the blank and positive from the stack with no layer, so the calculation doesn't show which way it moves a threshold.", "threshold_shift_of_all_cells_V": {"mean": -0.17, "standard_error": 0.089, "cells": 127, "mean_from_the_stack_with_no_layer": 0.041}, "r2SCAN": {"vacuum_step_hafnia_less_silica_eV": -2.165, "slab_gap_eV": 3.536, "highest_filled_state_shares": {"Si": 0.03, "O": 0.95, "Hf": 0.0, "Be": 0.02, "P": 0.0}, "lowest_empty_state_shares": {"Si": 0.0, "O": 0.4, "Hf": 0.6, "Be": 0.0, "P": 0.0}, "threshold_shift_V": 0.207, "largest_force_left_eV_per_angstrom": 0.058, "dopants": {"Be": {"effective_coordination_number": 2.69, "oxygen_bond_angstrom": 1.523, "share_of_its_oxygens_on_Si": 0.5, "share_of_its_oxygens_on_Hf": 0.33}, "P": {"effective_coordination_number": 3.98, "oxygen_bond_angstrom": 1.544, "share_of_its_oxygens_on_Si": 0.38, "share_of_its_oxygens_on_Hf": 0.5}}, "Si_O_Si_bridges": 44, "oxygens_on_one_Si": 8, "O_O_bonds": 0}, "structure_from_the_learned_potentials": {"cell_angstrom": [10.5, 10.5, 28.0], "elements": "Si Si Si O Si O Si O O O O Si Si Si Si O O Si O Si Si O O Si O Si O O Si O O Si O Si O Si Si O Si Si Si O O O O O O O O Si O O O O Si O O O O O O O O O O O O O O O O O O Hf Hf O O O O O O O O O Hf O O O O O O O O Hf O O O Hf O Hf O O Hf O Hf Hf Hf O O O Hf O O Hf Hf O O Hf O O Hf Hf O O O Hf Hf O O Hf Hf O Hf O O O O Hf Hf O O Hf O O O O Be O O O O O P Be P", "tags": "10111100011101110101110110100110100001000111000001010100100100000101011121111211211122212221211122121122112222222211222211212111121121211212122111111111111", "positions_angstrom": [[2.972, 7.12, 11.479], [4.583, 10.281, 6.372], [5.578, 6.064, 11.287], [0.706, 1.323, 11.165], [9.974, 8.88, 12.195], [8.364, 3.932, 10.324], [7.96, 3.932, 8.758], [3.571, 0.845, 5.614], [2.392, 4.998, 7.876], [1.684, 3.746, 17.304], [5.855, 6.861, 9.913], [8.432, 6.402, 12.075], [2.43, 1.911, 6.131], [1.498, 2.666, 11.761], [4.506, 3.095, 10.758], [3.254, 0.549, 10.122], [4.439, 0.126, 7.975], [2.184, 6.49, 14.24], [9.932, 1.533, 7.63], [9.373, 3.822, 11.602], [9.625, 1.084, 11.433], [4.425, 6.803, 12.129], [4.771, 2.489, 9.153], [3.553, 10.097, 11.42], [5.116, 9.72, 11.678], [3.667, 1.329, 8.777], [3.008, 6.337, 10.06], [2.744, 3.464, 5.703], [8.448, 7.494, 6.929], [9.063, 7.698, 12.819], [0.46, 3.86, 11.286], [3.612, 7.319, 6.659], [1.656, 2.493, 13.33], [7.721, 10.218, 6.191], [0.664, 5.128, 6.01], [2.115, 6.365, 8.708], [6.062, 6.389, 8.398], [3.963, 2.042, 14.443], [2.249, 4.91, 6.251], [8.604, 1.15, 8.484], [9.87, 1.815, 6.027], [5.196, 4.544, 10.867], [10.361, 8.558, 10.651], [8.754, 6.579, 10.483], [9.361, 3.34, 5.689], [0.924, 1.578, 5.562], [7.606, 2.42, 8.299], [9.434, 7.773, 8.207], [8.337, 8.736, 5.889], [9.919, 7.34, 9.66], [4.711, 6.505, 7.538], [2.905, 3.074, 10.989], [7.852, 10.403, 7.803], [9.212, 10.286, 12.302], [9.651, 4.77, 6.433], [9.295, 4.494, 8.006], [0.641, 6.366, 9.343], [6.132, 10.405, 5.845], [3.072, 6.178, 5.603], [9.078, 5.034, 12.631], [4.128, 8.732, 6.073], [7.008, 7.414, 7.623], [8.808, 6.131, 6.099], [6.715, 4.896, 8.387], [2.352, 7.602, 7.669], [1.949, 6.537, 12.621], [8.712, 0.802, 5.447], [2.773, 8.673, 11.154], [2.51, 1.845, 7.758], [8.905, 0.854, 10.009], [6.85, 6.253, 12.256], [9.019, 2.365, 12.223], [8.557, 1.697, 22.479], [3.3, 7.102, 18.39], [8.267, 10.318, 18.177], [6.354, 1.81, 14.477], [4.43, 7.14, 16.785], [8.527, 3.448, 20.525], [1.462, 6.621, 17.688], [2.159, 1.428, 18.07], [0.872, 8.683, 22.553], [4.484, 8.691, 18.972], [7.154, 5.07, 18.24], [4.026, 5.199, 18.806], [4.681, 5.185, 21.009], [8.56, 8.69, 22.489], [8.524, 10.436, 20.533], [2.425, 8.143, 14.642], [5.801, 3.439, 20.713], [3.311, 1.69, 22.491], [8.53, 6.947, 20.524], [4.575, 1.686, 18.866], [0.557, 6.942, 20.724], [3.46, 3.329, 18.261], [4.89, 3.45, 16.78], [9.721, 5.13, 18.862], [3.312, 8.68, 22.479], [7.271, 6.938, 22.105], [3.012, 0.31, 12.71], [9.937, 5.194, 21.01], [5.767, 8.955, 14.379], [7.205, 8.471, 18.059], [7.265, 3.443, 22.105], [3.278, 6.919, 20.531], [8.194, 6.75, 18.428], [3.502, 10.421, 18.403], [9.937, 8.688, 21.022], [3.271, 10.442, 20.534], [3.272, 3.43, 20.525], [3.31, 5.176, 22.485], [9.938, 1.691, 21.017], [0.87, 1.691, 22.548], [0.868, 5.191, 22.543], [7.268, 10.44, 22.113], [5.965, 8.469, 16.219], [6.63, 6.598, 15.773], [0.549, 3.441, 20.727], [2.022, 10.437, 22.123], [6.122, 8.686, 22.537], [0.55, 10.438, 20.739], [8.353, 3.512, 18.44], [5.143, 5.307, 15.699], [6.116, 5.19, 22.534], [10.003, 0.01, 17.148], [8.558, 5.198, 22.476], [0.307, 5.202, 16.785], [5.895, 1.403, 16.43], [5.184, 2.375, 12.176], [2.106, 9.004, 18.028], [2.02, 6.933, 22.116], [0.338, 8.416, 17.32], [9.486, 6.839, 16.912], [4.68, 1.69, 21.015], [9.614, 8.66, 18.895], [6.118, 1.696, 22.538], [9.805, 1.874, 18.902], [7.191, 10.315, 16.445], [4.688, 8.684, 21.012], [0.409, 1.847, 17.281], [5.796, 10.44, 20.729], [5.485, 4.08, 14.052], [2.021, 3.437, 22.114], [5.803, 6.935, 20.714], [9.613, 3.432, 16.769], [7.294, 1.799, 17.949], [0.928, 5.83, 15.02], [2.594, 1.311, 13.786], [0.842, 9.14, 13.04], [3.51, 5.752, 14.737], [1.777, 0.159, 14.935], [4.641, 10.379, 16.745], [0.18, 8.779, 15.364], [5.205, 2.593, 13.748], [5.526, 9.32, 13.007], [1.339, 9.275, 14.497]]}, "structure_after_r2SCAN": {"cell_angstrom": [10.5, 10.5, 28.0], "elements": "Si Si Si O Si O Si O O O O Si Si Si Si O O Si O Si Si O O Si O Si O O Si O O Si O Si O Si Si O Si Si Si O O O O O O O O Si O O O O Si O O O O O O O O O O O O O O O O O O Hf Hf O O O O O O O O O Hf O O O O O O O O Hf O O O Hf O Hf O O Hf O Hf Hf Hf O O O Hf O O Hf Hf O O Hf O O Hf Hf O O O Hf Hf O O Hf Hf O Hf O O O O Hf Hf O O Hf O O O O Be O O O O O P Be P", "tags": "10111100011101110101110110100110100001000111000001010100100100000101011121111211211122212221211122121122112222222211222211212111121121211212122111111111111", "positions_angstrom": [[2.968, 7.127, 11.39], [4.583, 10.281, 6.372], [5.563, 6.107, 11.272], [0.678, 1.372, 11.127], [9.94, 8.92, 12.105], [8.348, 3.928, 10.328], [7.96, 3.932, 8.758], [3.571, 0.845, 5.614], [2.392, 4.998, 7.876], [1.12, 3.772, 16.88], [5.86, 6.898, 9.904], [8.413, 6.427, 12.049], [2.43, 1.911, 6.131], [1.493, 2.707, 11.696], [4.479, 3.161, 10.692], [3.177, 0.593, 10.106], [4.439, 0.126, 7.975], [1.969, 6.438, 14.066], [9.932, 1.533, 7.63], [9.345, 3.844, 11.608], [9.603, 1.12, 11.425], [4.394, 6.834, 12.11], [4.771, 2.489, 9.153], [3.582, 10.068, 11.301], [5.163, 9.706, 11.396], [3.667, 1.329, 8.777], [3.065, 6.302, 10.008], [2.744, 3.464, 5.703], [8.448, 7.494, 6.929], [9.067, 7.727, 12.761], [0.436, 3.91, 11.317], [3.612, 7.319, 6.659], [1.753, 2.455, 13.241], [7.721, 10.218, 6.191], [0.664, 5.128, 6.01], [2.115, 6.365, 8.708], [6.062, 6.389, 8.398], [4.029, 1.97, 14.364], [2.249, 4.91, 6.251], [8.604, 1.15, 8.484], [9.87, 1.815, 6.027], [5.192, 4.591, 10.838], [10.271, 8.623, 10.558], [8.758, 6.55, 10.464], [9.361, 3.34, 5.689], [0.924, 1.578, 5.562], [7.606, 2.42, 8.299], [9.434, 7.773, 8.207], [8.337, 8.736, 5.889], [9.908, 7.335, 9.644], [4.711, 6.505, 7.538], [2.876, 3.151, 10.908], [7.852, 10.403, 7.803], [9.205, 10.328, 12.311], [9.651, 4.77, 6.433], [9.295, 4.494, 8.006], [0.664, 6.39, 9.392], [6.132, 10.405, 5.845], [3.072, 6.178, 5.603], [9.005, 5.046, 12.633], [4.128, 8.732, 6.073], [7.008, 7.414, 7.623], [8.808, 6.131, 6.099], [6.715, 4.896, 8.387], [2.352, 7.602, 7.669], [1.87, 6.546, 12.445], [8.712, 0.802, 5.447], [2.785, 8.664, 11.003], [2.51, 1.845, 7.758], [8.872, 0.874, 10.019], [6.829, 6.319, 12.246], [9.021, 2.391, 12.251], [7.957, 1.739, 21.99], [2.736, 7.151, 17.933], [7.794, 10.402, 17.798], [6.376, 2.056, 14.395], [4.008, 7.177, 16.44], [7.926, 3.49, 20.035], [0.894, 6.624, 17.313], [1.58, 1.471, 17.636], [0.272, 8.725, 22.063], [3.922, 8.748, 18.501], [6.492, 4.957, 17.634], [3.477, 5.241, 18.32], [4.081, 5.227, 20.52], [7.96, 8.731, 21.999], [7.924, 10.478, 20.043], [2.229, 8.075, 14.538], [5.201, 3.48, 20.223], [2.711, 1.732, 22.002], [7.93, 6.989, 20.034], [3.998, 1.691, 18.388], [-0.044, 6.983, 20.234], [2.865, 3.354, 17.839], [4.388, 3.468, 16.505], [9.065, 5.196, 18.349], [2.712, 8.722, 21.99], [6.67, 6.98, 21.616], [3.15, 0.189, 12.68], [9.337, 5.235, 20.521], [5.59, 8.84, 14.105], [6.69, 8.594, 17.78], [6.665, 3.485, 21.616], [2.678, 6.961, 20.042], [7.521, 6.74, 17.726], [2.91, 10.451, 17.923], [9.337, 8.73, 20.532], [2.671, 10.484, 20.045], [2.672, 3.471, 20.036], [2.71, 5.218, 21.996], [9.337, 1.733, 20.528], [0.27, 1.733, 22.058], [0.267, 5.233, 22.054], [6.668, 10.482, 21.624], [5.476, 8.641, 15.992], [6.371, 6.746, 15.902], [-0.051, 3.483, 20.237], [1.422, 10.478, 21.633], [5.521, 8.728, 22.047], [-0.05, 10.48, 20.25], [7.807, 3.52, 17.952], [4.854, 5.343, 15.704], [5.516, 5.231, 22.045], [9.477, 0.047, 16.64], [7.957, 5.239, 21.986], [-0.216, 5.225, 16.347], [5.359, 1.466, 16.131], [5.142, 2.433, 12.102], [1.57, 8.997, 17.569], [1.42, 6.974, 21.626], [-0.207, 8.432, 16.886], [8.993, 6.896, 16.386], [4.08, 1.732, 20.525], [9.106, 8.755, 18.436], [5.518, 1.738, 22.049], [9.244, 1.86, 18.415], [6.675, 10.406, 16.115], [4.088, 8.726, 20.523], [-0.144, 1.863, 16.781], [5.196, 10.482, 20.239], [5.282, 4.218, 13.947], [1.421, 3.479, 21.624], [5.202, 6.977, 20.225], [9.076, 3.449, 16.3], [6.722, 1.829, 17.671], [0.592, 5.858, 14.671], [2.628, 1.224, 13.668], [0.907, 9.175, 12.777], [3.187, 5.598, 14.66], [1.717, 0.133, 14.758], [4.134, 10.365, 16.333], [-0.054, 8.881, 14.956], [5.198, 2.716, 13.64], [5.496, 9.252, 12.732], [1.253, 9.275, 14.275]]}, "run_times": ["melt and quench of 2 cells with the learned potential PET-MAD, 64 runs (155 atoms): 3,953 to 5,178 s each on 4 vCPUs (AMD EPYC).", "r²SCAN relaxation, 128 runs (155 atoms): 99 to 904 s each on 16 vCPUs (AMD EPYC, Intel Xeon).", "HSE06 single point, 3 runs (155 atoms): 358 to 512 s each on 16 vCPUs (AMD EPYC)."]}